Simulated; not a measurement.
{"film": "amorphous InGaZnO₄ of low density (4.75 g/cm³)", "defect": "one added H", "method": "Plane-wave PAW DFT in VASP 6.6.1, with the potentials In_d, Ga_d_GW, Zn, O and H, at 450 eV, in a periodic amorphous cell of about 72 metal atoms, made self-consistent at the one k-point (¼, ¼, ¼). Each run begins with a rough one in PBEsol, which in a charged cell gives a BRMIX warning, as it starts from neutral atoms. Every run is a single point at a structure that r²SCAN relaxed in our DFT code, in a cell that a learned potential had quenched. A defect's structure is a minimum from a search about one site. It needn't be the lowest there, nor its charge the stable one. The cell has one defect for about 100 O, and a uniform background cancels any charge. Its O are matched to the perfect film's by the least movement, which also names any vacant site, and a distance from the defect is from the nearest of that site and its H. r²SCAN and LAK are meta-GGAs, and HSE06 is a screened hybrid. A quadrupole coupling, as NMR sees it, is C_Q = eQV_zz/h, where V_zz is the largest principal value in size of the electric field gradient at the nucleus, with the atoms at rest and no spin. η is that tensor's asymmetry, from 0 to 1, and near 1 the sign of C_Q means little. Q is 2.85783 for ²H, −25.58 for ¹⁷O, 772 for ¹¹⁵In, 107 for ⁷¹Ga and 122 for ⁶⁷Zn, in mb (Pyykkö, Mol. Phys. 116, 1328, 2018), the last good to 8%. The cores are frozen, so their polarisation is left out. The atoms described are any H, any hydroxyl's O, the nearest metal to any H on metal and, where electrons are trapped, the nearby metal or pair of metals whose spheres gain most s electrons in r²SCAN. Beside an H, those must also match the metals that hold the electrons in our DFT code. If that leaves no O or no metal, the most changed one is added, which is that within 4 Å whose 1s level the defect moves most, up or down. In, Ga and Zn count as bonded to O within 2.65, 2.35 and 2.5 Å, and to H within 2.45, 2.2 and 2.25, and H to O within 1.3.", "film's_making": "The film is modelled by 8 cubic, periodic and stoichiometric cells of 168 atoms, with no surface and no hydrogen of their own. A learned potential cooled each from a melt, at 10 K/ps from 1,900 to 700 K, in a swollen box that it then released, which left it less dense, with wider voids. r²SCAN relaxed the cells to zero pressure, though a cube keeps a shear stress of about 1 GPa, and aged them: it put a vacancy (neutral, and +2) or a proton at each O, or a hydride beside each metal atom, relaxed, undid that and relaxed again, and kept any form that was over 0.04 eV lower with no O–O or metal–metal bond. A wider search can still find lower ones. A sputtered or ALD film isn't made so, and its structure may differ.", "known_errors": "Against PySCF's r²SCAN with all electrons in 11 small molecules, the gradients at In, Ga and Zn were on average 10 to 12% too small with the usual potentials, and 2 to 4% with semicore ones, which free the next s and p shells. With either they were about 4% too small at O, and 3% too large at H. In four cells of amorphous InGaZnO₄, semicore potentials raised In's by 10%, Ga's by 9% and Zn's by 4%. No value here is corrected for that. In five defects' cells with the usual potentials, a cutoff of 600 eV or four k-points moved an element's in r²SCAN by under 1% on average. No larger cell was tried, and no second code has repeated a film.", "lab_check": "Against seven measured couplings of Zn, Ga and O in crystalline oxides and hydroxides, r²SCAN's median miss was 20%, which misses our bar of 15%, LAK's 20% and HSE06's 18%. r²SCAN's were 20 to 26% too small at three Ga, 43% at the one Zn, and up to 17% too large at three O. With semicore potentials, which we tried afterwards, its median miss was 18%. We found none at In or H, or in a film.", "series": "Quadrupole couplings: added H atoms in amorphous InGaZnO₄ of low density (4.75 g/cm³)", "cell": {"name": "cell 2, site 107", "atoms_with_no_defect": "In24 Ga24 Zn24 O96", "side_Å": 13.91, "film's_density_g/cm³": 4.75}, "charge": "−1", "hydrogen_is": "a hydroxyl", "atoms_within_4_Å_of_the_defect_or_described_below,_by_their_numbers_in_this_cell,_xyz_in_Å": "H 168: 0.00 0.00 0.00; O 113: -0.86 0.44 -0.20; O 107: 1.48 -0.74 0.48; Zn 60: -2.40 -0.56 -0.71; In 8: -1.82 1.62 1.32; In 7: 1.57 0.45 2.33; Zn 64: 1.00 -2.63 0.49; O 136: 0.96 2.11 -1.76; O 73: -0.53 0.98 2.82; Zn 67: 3.05 -0.48 -0.48; O 116: -0.51 -2.59 1.83; O 153: -3.50 0.79 0.29; O 87: -2.60 -2.48 -0.38; Ga 41: 0.86 1.29 -3.40; O 146: -1.61 3.41 0.23; In 20: 0.01 3.76 -0.94; O 102: -2.85 -0.42 -2.68; O 152: 0.71 -3.76 -1.04; O 131: 0.07 -0.24 -3.97", "about_this_form": ["In r²SCAN this form's highest filled level lies over the conduction edge or within 0.3 eV of it, so in a larger cell the band may take its electrons.", "Its H is bonded as at charge +1, and metals nearby trap the two further electrons. Except in Ga-rich films with no In, such forms nearly always lie over their site's form at +1 in HSE06, even with the Fermi level at the conduction edge."], "nuclei": [{"nucleus": "²H of atom 168", "is": "a hydroxyl's H", "neighbours_(and_how_many_O_each_metal_has)": "nearest O at 0.989 and 1.72 Å; its O has Zn at 1.90 Å (4 O), In at 2.15 Å (5 O)", "C_Q_MHz": {"r²SCAN": 0.217, "LAK": 0.216, "HSE06": 0.216}, "η": {"r²SCAN": 0.08, "LAK": 0.09, "HSE06": 0.08}}, {"nucleus": "¹⁷O of atom 113", "is": "a hydroxyl's O", "neighbours_(and_how_many_O_each_metal_has)": "Zn at 1.90 Å (4 O), In at 2.15 Å (5 O); H at 0.989 Å", "from_the_defect_Å": 0.99, "in_the_perfect_film": "Zn at 1.89 Å (4 O), In at 2.07 Å (5 O), In at 2.10 Å (5 O)", "moved_from_there_Å": 0.34, "in_the_perfect_film_in_r²SCAN": {"C_Q_MHz": 2.97, "η": 0.62}, "C_Q_MHz": {"r²SCAN": 5.34, "LAK": -5.17, "HSE06": 5.47}, "η": {"r²SCAN": 0.92, "LAK": 0.99, "HSE06": 0.91}}, {"nucleus": "¹¹⁵In of atom 7", "is": "a metal with a share of the trapped electrons", "neighbours": "O at 2.20, 2.22 and 2.22 Å; nearest metal In at 3.24 Å", "from_the_defect_Å": 2.84, "in_the_perfect_film": "O at 2.03, 2.07, 2.10, 2.22 and 2.23 Å; nearest metal Ga at 2.92 Å", "moved_from_there_Å": 1.73, "s_electrons_gained_in_r²SCAN": 0.25, "in_the_perfect_film_in_r²SCAN": {"C_Q_MHz": 411, "η": 0.36}, "C_Q_MHz": {"r²SCAN": 161, "LAK": 154, "HSE06": 171}, "η": {"r²SCAN": 0.7, "LAK": 0.71, "HSE06": 0.69}}], "other_atoms_within_4_Å": {"columns": "the atom (and its neighbours), its distance from the defect in Å, C_Q in MHz in the perfect film in r²SCAN, the same here in r²SCAN, LAK and HSE06, and η here in r²SCAN", "rows": ["O 107 (InZn2) 1.72 5.29 3.16 2.98 3.17 0.11", "Zn 60 (4 O) 2.56 -19.2 -16.5 -16.6 -17.3 0.47", "In 8 (5 O) 2.77 171 192 187 206 0.47", "Zn 64 (4 O) 2.86 31.5 20.0 20.2 20.6 0.82", "O 136 (In2Ga) 2.91 4.25 4.31 4.06 4.48 0.55", "O 73 (In3) 3.04 -3.73 5.77 5.19 6.00 0.50", "Zn 67 (3 O) 3.12 51.0 48.5 49.1 49.4 0.65", "O 116 (GaZn2, was InGaZn2) 3.21 1.97 4.87 4.48 5.05 0.35", "O 153 (InGaZn) 3.60 4.17 -4.73 -4.41 -4.95 0.96", "O 87 (In2Zn2) 3.62 3.45 3.57 3.30 3.74 0.78", "Ga 41 (4 O) 3.74 -17.7 -17.8 -17.8 -18.7 0.71", "O 146 (In3) 3.77 5.96 6.08 5.50 6.39 0.64", "In 20 (4 O) 3.88 -267 -272 -268 -292 0.23", "O 102 (Ga2Zn) 3.94 5.87 5.69 5.25 5.87 0.71", "O 152 (InZn2) 3.97 6.26 6.41 5.85 6.61 0.31", "O 131 (InGa2) 3.97 5.42 5.35 4.96 5.55 0.60"]}, "run_times": ["r²SCAN ground state, with core levels and field gradients, in VASP, 2 runs (168 to 169 atoms): 542 to 807 s each on 16 vCPUs (Intel Xeon).", "LAK ground state, with core levels and field gradients, in VASP (169 atoms): 951 s on 16 vCPUs (AMD EPYC).", "HSE06 ground state, with core levels and field gradients, in VASP (169 atoms): 3,806 s on 16 vCPUs (Intel Xeon)."]}